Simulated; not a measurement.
{"formula": "RbPbMoO5", "space_group": "C2/c", "property": "plasma frequency and Fermi velocity", "method": {"name": "r²SCAN", "program": "The DFT code and BoltzTraP2 26.3.1", "known_error": "In our tests on 28 metals, its plasma frequencies missed the measured ones by 13% in the median and were mostly too high, most of all in the magnets Fe and FeSn, at 1.7 and 2.6 times the measured."}, "caution": "Some of these results are doubtful; see the notes after them.", "structure": {"cell": {"a": 7.783, "b": 10.48, "c": 8.073, "beta": 113.58}, "sites": [["Rb", "4e", 0, 0.3285, 0.25], ["Pb", "4a", 0, 0, 0], ["Mo", "4e", 0, 0.6858, 0.25], ["O", "4e", 0, 0.0573, 0.25], ["O", "8f", 0.0967, 0.2177, 0.6276], ["O", "8f", 0.1734, 0.414, 0.9042]], "relaxed_in": "r²SCAN", "starting_structure": "a calculated one from the Alexandria database"}, "values": {"plasma_frequency_eV": null, "rms_fermi_velocity_1e5_m_per_s": null, "resistivity_times_mean_free_path_1e-16_ohm_m2": null}, "ground_state": {"method": "r²SCAN", "program": "dft", "energy_above_hull_meV_per_atom": 79, "magnetic_order": "none"}, "notes_on_the_results": {"notes": ["The sums over the Fermi surface are at 300 K, without spin–orbit coupling. The plasma frequency is Drude's, unscreened. All electrons are taken to have one mean free path λ, which isn't calculated. Correlations that make electrons heavier are left out. The figures below failed a check, so they are only a guide, and aren't given as values.", "The plasma frequency is 1.91 eV along c, 0.30 normal to the bc plane and 0.12 along b, with a root mean square of 1.12. The root-mean-square velocity is 5.81 × 10⁵ m/s. On their own k-mesh, these sums have 0.027 states per eV and atom at the Fermi level.", "The resistivity times λ is 92.9 × 10⁻¹⁶ Ω m² along c, 1800 normal to the bc plane and 9400 along b, with a harmonic mean of 263. A product of over 999 isn't given as a value, since it is only rough, and the k-mesh's noise can make it far too low.", "These figures aren't settled: between the two densest k-meshes that were used, the lowest, the middle and the highest plasma frequency differ by 0.01, 0.07 and 0.26 eV, and their root mean square by 12%.", "A plasma frequency under 0.2 eV may be mostly the k-mesh's noise.", "These figures fail our check of the slopes at some points, where the interpolated ones are about 22% too shallow.", "The remaining notes are on the crystal's structure and ground state.", "The ground state's bands, in r²SCAN, touch or overlap only slightly, and that functional can close a real gap."]}, "run_times": {"this_property": ["r²SCAN single point with band energies, 20 runs (16 atoms, 180 k-points): from 14 s (bands at 88 k-points) to 2.2 min (bands at 1,751 k-points) on 16 vCPUs, summing to 18 min.", "BoltzTraP2, band interpolation and Boltzmann transport, 4 runs (16 atoms, 2 bands): from 3 s (582 irreducible k-points) to 17 s (1,581 irreducible k-points) on 4 vCPUs (AMD EPYC), summing to 28 s.", "BoltzTraP2, band interpolation and Boltzmann transport, 2 runs (16 atoms, 2 bands): 60 s (4,800 irreducible k-points) and 8.2 min (14,008 irreducible k-points) on 32 vCPUs (AMD EPYC).", "Together these used 9.6 vCPU-hours."]}}